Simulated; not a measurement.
{"formula": "Zr7N8", "space_group": "P-1", "property": "relaxed structure and formation energy", "method": {"name": "r²SCAN", "program": "dft", "known_error": "On compounds other than oxides and halides in our tests, it missed measured formation enthalpies by 0.06 eV per atom and volumes by 1.6% on average. Its competing phases and elements may have used one too. Put on one zero, their energies agreed within 0.13 meV per atom in nine of ten, but about one magnetic run in fifty ended in another state."}, "notes": ["A learned potential took the relaxation's first steps, and DFT finished it. No distortion of lower symmetry was looked for, except any that an order of spins or orbitals brings, so the crystal may be unstable against one.", "The hull is built from a list of measured and predicted phases of these elements, in the same method. Most of those were relaxed by a learned potential and then loosely by DFT, which in a few left the potential's cell as it was.", "In our tests the cohesive energies of 22 transition metals missed by 0.4 eV per atom on average, and a compound carries its elements' errors in proportion.", "The states at the Fermi level are averaged over about 0.1 eV.", "A label such as Zr1 counts that element's sites, in the structure's order.", "The formation energy is relative to ω-Zr (lower in r²SCAN than its usual form) and N₂ molecules.", "Our list of phases has no other structure of this formula, so none was compared."], "values": {"formation_energy_eV_per_atom": -1.885, "energy_above_hull_meV_per_atom": 3, "cohesive_energy_eV_per_atom": 7.09, "band_gap_eV": 0.0, "states_at_fermi_level_per_eV_per_atom": 0.23, "unenhanced_sommerfeld_coefficient_mJ_per_K2_per_mol_of_atoms": 0.54, "density_g_per_cm3": 6.57, "volume_Å3_per_atom": 12.65, "magnetic_order": "none", "dimensions_of_bonding": 3, "is_polar": false, "nearest_neighbours_Å": {"Zr–N": 2.22}, "neighbours": {"Zr1, Zr2 and Zr4": "6 N at 2.22 to 2.34 Å and 10 Zr at 3.09 to 3.35 Å [ZrN₆ octahedron, angles 85 to 98°]", "Zr3": "6 N at 2.22 to 2.33 Å and 11 Zr at 3.15 to 3.35 Å [ZrN₆ octahedron, angles 86 to 99°]", "N1": "6 Zr at 2.25 to 2.34 Å", "N2, N3 and N4": "5 Zr at 2.22 to 2.29 Å"}, "lowest_mixture_of_other_formulas": [{"formula": "Zr4N5", "space_group": "C2/m", "share_of_atoms": 0.6, "formation_energy_eV_per_atom": -1.844, "structure_is_from": "OQMD"}, {"formula": "ZrN", "space_group": "P6_3/mmc", "share_of_atoms": 0.4, "formation_energy_eV_per_atom": -1.953, "structure_is_from": "our own calculations"}], "energy_above_that_mixture_meV_per_atom": 3}, "structure": {"cell": {"a": 5.576, "b": 5.594, "c": 6.462, "alpha": 89.96, "beta": 106.94, "gamma": 99.75}, "sites": [["Zr", "1a", 0, 0, 0], ["Zr", "2i", 0.0051, 0.4983, 0.2576], ["Zr", "2i", 0.4789, 0.2492, 0.8664], ["Zr", "2i", 0.4931, 0.2361, 0.3766], ["N", "2i", 0.2492, 0.3765, 0.0651], ["N", "2i", 0.2594, 0.393, 0.5634], ["N", "2i", 0.2613, 0.8646, 0.3042], ["N", "2i", 0.2634, 0.8689, 0.8275]], "relaxed_in": "r²SCAN", "before_relaxation": {"source": "a calculated one from the Open Quantum Materials Database", "space_group": "P-1", "cell": {"a": 5.587, "b": 5.605, "c": 6.481, "alpha": 90, "beta": 106.9, "gamma": 99.71}, "sites": [["Zr", "1a", 0, 0, 0], ["Zr", "2i", 0.0042, 0.499, 0.2579], ["Zr", "2i", 0.48, 0.2492, 0.8669], ["Zr", "2i", 0.493, 0.236, 0.3769], ["N", "2i", 0.249, 0.3769, 0.065], ["N", "2i", 0.258, 0.3909, 0.563], ["N", "2i", 0.259, 0.8651, 0.305], ["N", "2i", 0.262, 0.87, 0.8259]]}}, "notes_on_the_results": {"notes": ["The ZrN in the mixture lies 16 meV per atom below a measured form, which is in space group Fm-3m (COD 1538058).", "The relaxed crystal is itself among the listed phases, one from OQMD.", "No lower state came from starting with parallel spins.", "Its electrons could fill whole bands, but these overlap the next by at least 1.81 eV."]}, "run_times": {"relaxation_and_ground_state": ["The learned potential PET-MAD, first guess at the structure, which DFT may not use (15 atoms): 9 s on 4 vCPUs (AMD EPYC).", "r²SCAN single point (15 atoms, 48 k-points, spin-polarised): 17 s on 4 vCPUs (AMD EPYC).", "r²SCAN single point, 4 runs (15 atoms): from 6 s (196 k-points, light settings) to 19 s (486 k-points) on 16 vCPUs (AMD EPYC), summing to 44 s.", "r²SCAN relaxation (15 atoms, 240 k-points, 5 steps): 16 s on 16 vCPUs (AMD EPYC).", "r²SCAN single point with band energies (15 atoms, 245 k-points, bands at 580 k-points): 18 s on 16 vCPUs (AMD EPYC).", "Together these used 23 vCPU-minutes."]}}